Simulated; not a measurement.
{"formula": "Cu2ZrSb2O4Se2", "space_group": "I4/mmm", "property": "Mössbauer parameters", "of": {"nucleus": "121Sb"}, "method": {"name": "r²SCAN", "program": "dft", "known_error": "In our tests its isomer shifts missed 16 measured ones by 0.5 mm/s on average, and its quadrupole couplings missed 83 measured ones of various elements, three of them Sb's, by 10% in the median."}, "notes": ["The parameters are for atoms at rest. Velocities are for the γ ray of 37.13 keV. The coupling is eQVzz, for the ground level's tabulated quadrupole moment Q of −543 mb (Stone, IAEA, INDC(NDS)-0833, 2021).", "The isomer shift is against InSb, from the density at the nucleus by a straight line that is fitted to the measured shifts of 16 sites. In our tests that line put InSb itself at +0.47 mm/s, and not at zero. How well it ranks similar crystals hasn't been tested.", "Spin–orbit coupling is left out, which can move the gradients at and beside Sb. In our tests it moved some heavy elements' by next to nothing, and Bi's in Bi₂Se₃ by over half.", "The remaining notes are on the crystal's structure and ground state.", "r²SCAN puts Cu's and Ag's filled d levels too high, so such a compound's gap is typically 0.8 to 1.5 eV too narrow, and can close."], "values": {"sites": {"Sb": {"isomer_shift_mm_per_s": -7.97, "quadrupole_coupling_mm_per_s": 3.28, "Vzz_1e21_V_per_m2": -7.49, "asymmetry": 0, "Vzz_axis": "along c"}}}, "structure": {"cell": {"a": 3.713, "c": 23.578}, "sites": [["Cu", "4d", 0, 0.5, 0.25], ["Zr", "2a", 0, 0, 0], ["Sb", "4e", 0, 0, 0.3941], ["O", "8g", 0, 0.5, 0.0534], ["Se", "4e", 0, 0, 0.1795]], "relaxed_in": "r²SCAN", "starting_structure": "a calculated one from the Alexandria database"}, "ground_state": {"method": "r²SCAN", "program": "dft", "energy_above_hull_meV_per_atom": 101, "magnetic_order": "none"}, "notes_on_the_results": {"notes": ["By Löwdin's projections, Sb's valence shell holds 1.85 s and 1.92 p electrons, of which the p orbital along the axis of Vzz holds 0.69 electrons, and the two across it 0.61 each on average. These counts move charge from anions to cations, so they compare only between sites with like neighbours, and to about 0.03 electron. In our tests an imbalance of under 0.2 electron followed the gradient poorly. In a few test crystals an s electron was worth about −19 mm/s of shift, and a p electron +1."]}, "run_times": {"this_property": ["r²SCAN single point with electric field gradients (11 atoms, 1,152 k-points): 12 s on 16 vCPUs (AMD EPYC).", "r²SCAN single point with electric field gradients (11 atoms, 675 k-points): 23 s on 4 vCPUs (AMD EPYC).", "r²SCAN single point (11 atoms, 675 k-points): 34 s on 4 vCPUs (AMD EPYC).", "Together these used 7.0 vCPU-minutes."]}}